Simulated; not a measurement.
{"formula": "Ca3Fe2Zr2SiO12", "space_group": "I4_1/acd", "property": "band gap and magnetic moments under pressure", "method": {"name": "r²SCAN+U (U = 2.5 eV on Fe), from cells of slightly less and more volume with the shape and atoms relaxed, at 0 K", "program": "dft", "known_error": "In our tests of r²SCAN on nine mostly stiff crystals without moments, the gap's dE/d ln V was on average 1.0 eV from the measured one and its dE/dP 7 meV per GPa, though a soft crystal's error per GPa can be many times that, and those tests say nothing of a magnet's slopes."}, "notes": ["The remaining notes are on the crystal's structure and ground state.", "In our tests on oxides, the gap in r²SCAN with a U missed measured ones by 0.5 eV on average, and was about as often too wide as too narrow.", "r²SCAN+U can choose the wrong magnetic order, or give one to a crystal that really has none."], "caution": "Some of these results are doubtful; see the notes after them.", "structure": {"origin_choice": 2, "cell": {"a": 12.705, "c": 12.468}, "sites": [["Ca", "8b", 0, 0.25, 0.125], ["Ca", "16e", 0.1243, 0, 0.25], ["Fe", "16e", 0.3742, 0, 0.25], ["Zr", "16c", 0, 0, 0], ["Si", "8a", 0, 0.25, 0.375], ["O", "32g", 0.028, 0.0587, 0.6529], ["O", "32g", 0.0433, 0.1572, 0.9553], ["O", "32g", 0.1519, 0.0259, 0.4474]], "relaxed_in": "r²SCAN+U (U = 2.5 eV on Fe)", "starting_structure": "a calculated one from the Materials Project"}, "values": {"gap_slope_with_pressure_meV_per_GPa": 5.9, "gap_slope_with_log_volume_eV": -0.75, "least_direct_gap_slope_with_log_volume_eV": -0.49, "log_moment_slope_with_log_volume": 0.03, "hydrostatic_bulk_modulus_GPa": 128}, "ground_state": {"method": "r²SCAN+U", "program": "dft", "energy_above_hull_meV_per_atom": 0, "band_gap_eV": 3.26, "magnetic_order": "antiferromagnetic"}, "notes_on_the_results": {"notes": ["With 2% less and more volume (steps of 0.02 in ln V), and the shape and atoms relaxed, in the same magnetic order, the pressure changes by +2.67 and −2.44 GPa, which is a bulk modulus of 128 GPa. Each 1% of volume changes a by 0.34% and c by 0.32%.", "The r²SCAN+U gap changes by +14 meV when squeezed and by −16 meV when stretched, so dE/d ln V is −0.75 eV and dE/dP is 5.9 meV per GPa.", "The least direct gap changes by +8 meV when squeezed and by −11 meV when stretched, so its dE/d ln V is −0.49 eV and its dE/dP is 3.8 meV per GPa.", "The integral of the spin density's size, which is 0.50 μB per atom, changes by −0.05% when squeezed and by +0.05% when stretched, so d ln m/d ln V is 0.03.", "A slope of under 1 eV in the volume is within the method's error, so even its sign is unsure."]}, "run_times": {"this_property": ["r²SCAN+U relaxation in a fixed cell, 5 runs (80 atoms, 45 k-points, spin-polarised): from 2.6 min (1 step) to 7.2 min (5 steps) on 16 vCPUs (Intel Xeon), summing to 25 min.", "r²SCAN+U single point with band energies, 3 runs (80 atoms, 45 k-points, spin-polarised): from 4.0 min (bands at 27 k-points) to 6.3 min (bands at 28 k-points) on 16 vCPUs (Intel Xeon), summing to 15 min.", "Together these used 11 vCPU-hours."]}}